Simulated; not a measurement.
{"step": "SiI3OC(CH3)(CHC(CH3)(O))* → acac* + SiI3*", "abbreviations": {"acac": "acetylacetonate, C5H7O2"}, "face": "IrSi(011)", "about": "Part of a network of reactions for the thermal atomic layer deposition of IrSi on itself. The slab was cut from the crystal at rev-vdW-DF2's lattice (a = 5.556, b = 3.295, c = 6.265 Å), and is 7.4 Å thick, with its lowest 50% of atoms held and Si outermost. In rev-vdW-DF2 it had the lowest surface energy, by only 1 to 3%, of 38 endings of 9 low-index faces that aren't polar, each in its smallest cell, at chemical potentials midway between those of the film's equilibria with its two neighbouring solids. In rev-vdW-DF2's tests of this slab with Cl, CO and an adatom, a finer k-mesh than the energies' moved an energy of adsorption by up to 0.03 eV (1.6%), and more held layers by 0.07 eV (4.1%), where the percentages are of those energies' mean size.", "method": "Plane-wave PAW DFT in our DFT code. rev-vdW-DF2 made the structures and vibrations, from starts that learned potentials proposed, and r²SCAN+rVV10, optB88-vdW and RPBE are single points on those structures. optB88-vdW is close kin to rev-vdW-DF2, so their agreement shows little, and RPBE has no dispersion, so it binds large fragments too weakly. A star marks what is adsorbed. Each fragment is alone in its cell on a clean face, where a film that grows is crowded and rough. Energies are electronic, with no zero-point energy unless they say so. The slab is Ir48Si48, with its lowest 48 atoms held, in a cell of 1.57 nm² by 27.5 Å, with a dipole correction. Its k-mesh is 2×2 shifted for structures and 2×2 shifted for energies, which are extrapolated from a Gaussian smearing of 0.2 eV. Each energy had a search for lower electronic states. rev-vdW-DF2's also tested for a magnet, and the other methods have spin only where it found one. Wavenumbers are with the slab held still, so by the reduced mass the stretch of a bond to one of its atoms is too low, by up to about half where that atom is much the lighter. Reactants and products are each at their lowest found, and apart, from runs that aren't among those timed here. For a metal complex that any cycle doses, a whole silane, H2, O2, O3 and N2O, that is only among the forms in which it lands from the gas. Free molecules and solids were relaxed in rev-vdW-DF2 too, in cells and meshes of their own, and each method has one cutoff for them and the slab. Atoms count as bonded within 1.22 times the sum of their covalent radii plus 0.1 Å, and hollows of different stacking aren't told apart.", "search": "The learned potential PET-MAD began 36 scans and 80 guesses with the bonds half made, and refined the lowest. Another learned potential climbed from 32 copies of the lowest tops. DFT tried 1 of the lowest paths, and a lower one may exist. Moves between sites and conformers are taken to be faster than the step. One calculator jumped between all these structures, which is the likely cause of any warning on its trajectory's energy.", "known_errors": ["Against 15 barriers of small molecules on Ru, Rh, Ir and NiAl, derived from measurements (three are those of functionals that match molecular beams, one of them RPBE), the mean absolute error was 0.41 eV (46% of the mean size) in rev-vdW-DF2, 0.50 (55%) in r²SCAN+rVV10, 0.35 (39%) in optB88-vdW and 0.16 (18%) in RPBE. On average rev-vdW-DF2 put the 7 from the gas 0.56 eV (77%) too low, the 5 splittings on the surface 0.29 eV (31%) too low and the 3 recombinations 0.28 eV (22%) too high. In rev-vdW-DF2, 29 differences between them of over 0.2 eV (0.87 on average) were 58% off, and 86% had the right sign. So rev-vdW-DF2 missed our pass mark (0.2 eV and 25%, with differences under 50% off and 85% right in sign). RPBE met it. Trends between faces are barely tested. No measured case had a halogen, a precursor or a large ligand, or was on Mo or a silicide.", "A random 162 steps were searched again on PET-MAD alone, about three times as hard and from another seed. In rev-vdW-DF2 its top was over 0.1 eV lower (about 14% of a typical barrier) in 24, and that much higher in 11. Only 10 of the lower ones were converged saddles that lead to the products, and those were at most 0.5 eV lower.", "As a test of the program alone, VASP made r²SCAN+rVV10 single points on the same structures for 1099 steps of smaller fragments without spin. Its barriers differed from our DFT code's by a mean 0.004 eV (0.6% of their mean size), and by at most 0.03."], "outcome": "On the lowest proposed path DFT couldn't converge this step's saddle, so the barrier is only an estimate, which may be too high or too low. The top is no stationary point: DFT relaxed it with its reacting coordinates held where PET-MAD's path was highest, and with springs on any other bond within the adsorbate that was about to part. Its distances from the slab were held too, as a first relaxation slid away from that point or was otherwise unsound. ", "reaction_energy_eV": {"rev-vdW-DF2": -1.0, "r²SCAN+rVV10": -1.19, "optB88-vdW": -0.71, "RPBE": -0.73, "range": "0.48 eV, 53% of their mean size (0.48 eV without RPBE)", "signs": "agree"}, "in_rev-vdW-DF2": {"apart": {"SiI3OC(CH3)(CHC(CH3)(O))*": "O to 1 Si; C to 1 Si; I to 1 Si; I to 1 Ir", "acac*": "C to 1 Ir (×3); O to 1 Si (×2)", "SiI3*": "I to 1 Si (×2); Si to 1 Ir"}, "at_the_top": {"bonds_to_the_slab_Å": {"O6–Si(s)": [1.67], "C9–Si(s)": [1.97], "I17–Ir(s)": [2.77], "I18–Ir(s)": [2.71]}, "own_bonds_Å": {"C1–C5": 1.5, "C5–O6": 1.39, "C5–C7": 1.35, "C7–C9": 1.5, "C9–C10": 1.53, "C9–O14": 1.43, "O14–Si15": 1.72, "Si15–I16": 2.57, "Si15–I17": 2.62, "Si15–I18": 2.73}, "bader_charge_e": -1.35, "bader_charges_e": {"C1": 0.04, "C5": 0.48, "O6": -1.36, "C7": -0.04, "C9": -0.07, "C10": 0.02, "O14": -1.3, "Si15": 1.5, "I16": -0.42, "I17": -0.2, "I18": -0.16}, "work_function_eV": {"clean": 4.95, "with_it": 5.14}, "d_band_centre_of_the_bonded_atoms_when_clean_eV": -2.14, "largest_move_of_a_slab_atom_Å": 0.31, "wavenumbers_cm-1": "7i 16 37 40 50 55 67 72 97 110 111 127 146 182 198 228 237 254 278 285 312 328 391 405 468 527 584 614 680 773 846 907 938 1006 1022 1031 1054 1135 1152 1284 1337 1358 1395 1414 1414 1431 1605 2891 2921 2965 2979 3020 3040 3078", "structure_Å": "C1 0.00 0.00 3.54; H2 0.20 -0.86 2.88; H3 -0.96 -0.20 4.04; H4 0.79 0.07 4.29; C5 -0.09 1.25 2.72; O6 -1.15 1.22 1.82; C7 0.73 2.31 2.89; H8 1.49 2.20 3.67; C9 0.75 3.64 2.18; C10 -0.58 4.39 2.28; H11 -0.51 5.36 1.75; H12 -0.79 4.57 3.34; H13 -1.40 3.81 1.84; O14 1.73 4.49 2.79; Si15 3.39 4.42 2.39; I16 3.90 4.37 4.91; I17 4.37 2.01 2.05; I18 5.31 6.34 2.10; Si(s) -1.12 0.92 0.18; Si(s) 1.29 3.44 0.29; Ir(s) 5.32 2.73 -0.46; Ir(s) 4.95 7.14 -0.46"}}, "notes": ["SiI3OC(CH3)(CHC(CH3)(O))* is taken as it lands from the gas, with no full bond from its Si to the slab. A form with one may be much lower, and may be the one in which it lands on another face.", "Past the top further bonds part, to give acac* + SiI* + 2 I*, so the path doesn't end at the equation's products, and any backward rate follows only from detailed balance."], "run_times": ["a search for a fragment's poses with the learned potential PET-MAD (114 atoms): 1,236 s on 16 vCPUs (AMD EPYC).", "a search for a step's saddles with the learned potential PET-MAD (114 atoms): 3,720 s on 16 vCPUs (AMD EPYC).", "rev-vdW-DF2 search for a saddle and its ends in our DFT code, with the learned potential PET-MAD choosing the steps (114 atoms): 4,570 s on 16 vCPUs (Intel Xeon).", "rev-vdW-DF2 relaxation of a slab in our DFT code (96 atoms): 55 s on 16 vCPUs (AMD EPYC).", "rev-vdW-DF2 single point on a slab in our DFT code, with a search for lower electronic states, 3 runs (96 to 114 atoms): 26 to 374 s each on 16 vCPUs (AMD EPYC).", "r²SCAN+rVV10 single point on a slab in our DFT code, with a search for lower electronic states, 2 runs (96 to 114 atoms): 161 to 193 s each on 16 vCPUs (AMD EPYC).", "optB88-vdW single point on a slab in our DFT code, with a search for lower electronic states, 2 runs (96 to 114 atoms): 31 to 79 s each on 16 vCPUs (AMD EPYC, Intel Xeon).", "RPBE single point on a slab in our DFT code, with a search for lower electronic states, 2 runs (96 to 114 atoms): 26 to 62 s each on 16 vCPUs (AMD EPYC).", "searches for saddles and their ends with a learned potential, and not DFT (114 atoms): 36 s on one shared H100.", "rev-vdW-DF2 relaxation of a held top in our DFT code, with the learned potential PET-MAD choosing the steps (114 atoms): 109 s on 16 vCPUs (AMD EPYC).", "rev-vdW-DF2 force constants of an adsorbate by finite differences in our DFT code, 3 runs (114 atoms): 1,046 to 2,224 s each on 16 vCPUs (AMD EPYC, Intel Xeon)."]}